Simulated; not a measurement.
{"formula": "C3H12B5NO10", "space_group": "P-1", "property": "relaxed structure and formation energy", "method": {"name": "r²SCAN+rVV10", "program": "dft", "known_error": "On molecular and organic crystals with hydrogen in our tests, none with a Hubbard U, it put 14 formation energies 0.1 eV per atom below their measured enthalpies, and made volumes 5% too small, on average. Its competing phases and elements may have used any of our builds. Put on one zero, their energies agreed within 0.13 meV per atom in nine of ten, but about one magnetic run in fifty ended in another state."}, "notes": ["The hull is built from a list of measured and predicted phases of these elements, in the same method. Most of those were relaxed by a learned potential and then loosely by DFT, which in a few left the potential's cell as it was.", "The formation energy leaves out zero-point energy, which matters with so much hydrogen, and in our tests those of compounds rich in N–H bonds lay 0.06 to 0.19 eV per atom below their measured enthalpies.", "The cohesive energy is relative to free atoms, and not to free molecules.", "An organic compound can lie far above the hull and still keep, since its bonds change only over high barriers.", "The groups are judged by their atoms' distances, and leave out bonds to metals.", "A label such as C1 counts that element's sites, in the structure's order.", "The formation energy is relative to graphite, H₂ molecules, α-rhombohedral B, O₂ molecules and N₂ molecules.", "Our list of phases has no other structure of this formula, so none was compared.", "In a crystal of molecules, the gap in r²SCAN+rVV10 was typically 35 to 45% narrower than by G₀W₀ in our tests."], "structure": {"cell": {"a": 7.82, "b": 8.81, "c": 8.565, "alpha": 68.83, "beta": 88.58, "gamma": 75.36}, "sites": [["C", "2i", 0.1534, 0.1307, 0.303], ["C", "2i", 0.2313, 0.0234, 0.4771], ["C", "2i", 0.334, 0.0129, 0.3291], ["H", "2i", 0.032, 0.3826, 0.2732], ["H", "2i", 0.0446, 0.1055, 0.2493], ["H", "2i", 0.1342, 0.5815, 0.4947], ["H", "2i", 0.1541, 0.3611, 0.1172], ["H", "2i", 0.1755, 0.9201, 0.5461], ["H", "2i", 0.2501, 0.3298, 0.3031], ["H", "2i", 0.2473, 0.7414, 0.032], ["H", "2i", 0.2751, 0.0861, 0.5503], ["H", "2i", 0.3466, 0.9022, 0.2984], ["H", "2i", 0.4125, 0.3944, 0.5065], ["H", "2i", 0.4449, 0.876, 0.0445], ["H", "2i", 0.4449, 0.0693, 0.3041], ["B", "2i", 0.0285, 0.2742, 0.6961], ["B", "2i", 0.2519, 0.0698, 0.8999], ["B", "2i", 0.2701, 0.3667, 0.7904], ["B", "2i", 0.2787, 0.5739, 0.9257], ["B", "2i", 0.4603, 0.5679, 0.6994], ["O", "2i", 0.1124, 0.6953, 0.4108], ["O", "2i", 0.0884, 0.1142, 0.8161], ["O", "2i", 0.1157, 0.3957, 0.6788], ["O", "2i", 0.2085, 0.6403, 0.0403], ["O", "2i", 0.2138, 0.4493, 0.9108], ["O", "2i", 0.3212, 0.9054, 0.9982], ["O", "2i", 0.3459, 0.1859, 0.8807], ["O", "2i", 0.4014, 0.4402, 0.6849], ["O", "2i", 0.4065, 0.6316, 0.8233], ["O", "2i", 0.4269, 0.3595, 0.4087], ["N", "2i", 0.1455, 0.3112, 0.2462]], "relaxed_in": "r²SCAN+rVV10", "before_relaxation": {"source": "a measured one from the Crystallography Open Database", "space_group": "P-1", "cell": {"a": 8.008, "b": 8.863, "c": 8.864, "alpha": 67.43, "beta": 88.97, "gamma": 75.97}, "sites": [["C", "2i", 0.1563, 0.1332, 0.2939], ["C", "2i", 0.2299, 0.0268, 0.4657], ["C", "2i", 0.3305, 0.0139, 0.3254], ["H", "2i", 0.0466, 0.3722, 0.2502], ["H", "2i", 0.0603, 0.1015, 0.2523], ["H", "2i", 0.1164, 0.6053, 0.4834], ["H", "2i", 0.1612, 0.3532, 0.1215], ["H", "2i", 0.1796, 0.9319, 0.5295], ["H", "2i", 0.2371, 0.33, 0.2831], ["H", "2i", 0.253, 0.7253, 0.0065], ["H", "2i", 0.2692, 0.0831, 0.5305], ["H", "2i", 0.3424, 0.9111, 0.3026], ["H", "2i", 0.4054, 0.4054, 0.4781], ["H", "2i", 0.4298, 0.8915, 0.0282], ["H", "2i", 0.432, 0.0622, 0.3036], ["B", "2i", 0.0407, 0.2691, 0.6914], ["B", "2i", 0.2601, 0.0686, 0.8945], ["B", "2i", 0.2695, 0.3692, 0.783], ["B", "2i", 0.2822, 0.5757, 0.9088], ["B", "2i", 0.4635, 0.564, 0.6962], ["O", "2i", 0.0958, 0.7041, 0.4115], ["O", "2i", 0.104, 0.1079, 0.8086], ["O", "2i", 0.1191, 0.3946, 0.6761], ["O", "2i", 0.2115, 0.6443, 0.0147], ["O", "2i", 0.2138, 0.454, 0.8954], ["O", "2i", 0.3284, 0.904, 0.9933], ["O", "2i", 0.3456, 0.1888, 0.878], ["O", "2i", 0.3971, 0.4437, 0.6784], ["O", "2i", 0.4124, 0.6274, 0.8146], ["O", "2i", 0.4176, 0.3703, 0.402], ["N", "2i", 0.1497, 0.3144, 0.2312]]}}, "values": {"formation_energy_eV_per_atom": -1.361, "energy_above_hull_meV_per_atom": 64, "cohesive_energy_eV_per_atom": 5.1, "band_gap_eV": 6.78, "gap_is_direct": false, "least_direct_gap_eV": 6.8, "density_g_per_cm3": 1.73, "volume_Å3_per_atom": 8.56, "magnetic_order": "none", "covalent_groups_of_non_metals_per_formula_unit": {"C3H8N": 1, "H4B5O10": 1}, "dimensions_of_bonding": 0, "is_polar": false, "nearest_neighbours_Å": {"H–O": 0.97, "H–N": 1.02, "C–H": 1.08, "B–O": 1.35}, "neighbours": {"C1": "1 H at 1.08 Å, 1 N at 1.47 Å and 2 C at 1.49 Å", "C2 and C3": "2 H at 1.08 Å (116° apart) and 2 C at 1.49 to 1.50 Å (C–C–C 60°)", "H1": "1 N at 1.02 Å, facing 1 O at 2.18 Å (N–H···O 152°)", "H2, H5, H8, H9 and H12": "1 C at 1.08 Å", "H3": "1 O at 0.97 Å, facing 1 O at 1.85 Å (O–H···O 163°)", "H4 and H6": "1 N at 1.04 Å, facing 1 O at 1.76 to 1.79 Å (N–H···O 168 to 178°)", "H7, H10 and H11": "1 O at 0.99 Å, facing 1 O at 1.62 to 1.71 Å (O–H···O 173 to 176°)", "B1, B2, B4 and B5": "3 O at 1.35 to 1.38 Å", "B3": "4 O (2 at 1.46 and 2 at 1.47 Å)", "O1, O4, O6 and O10": "1 H at 0.97 to 0.99 Å and 1 B at 1.35 to 1.36 Å", "O2, O3, O5, O7, O8 and O9": "2 B at 1.36 to 1.47 Å (119 to 125° apart)", "N": "3 H (1 at 1.02 and 2 at 1.04 Å) and 1 C at 1.47 Å"}, "lowest_mixture_of_other_formulas": [{"formula": "NH4B3O5", "space_group": "C2/c", "share_of_atoms": 0.419, "formation_energy_eV_per_atom": -1.793, "structure_is_from": "the Materials Project"}, {"formula": "H3BO3", "space_group": "P3_2", "share_of_atoms": 0.226, "formation_energy_eV_per_atom": -1.633, "structure_is_from": "the Materials Project"}, {"formula": "CH4", "space_group": "I-43m", "share_of_atoms": 0.161, "formation_energy_eV_per_atom": -0.258, "structure_is_from": "the Materials Project"}, {"formula": "HBO2", "space_group": "P2_1/c", "share_of_atoms": 0.129, "formation_energy_eV_per_atom": -2.038, "structure_is_from": "the Materials Project"}, {"formula": "C", "share_of_atoms": 0.065}], "energy_above_that_mixture_meV_per_atom": 64}, "measured": ["Measured at 120 K: a = 8.008 Å, b = 8.863 Å, c = 8.864 Å, α = 67.43°, β = 88.97° and γ = 75.97° (Beckett et al., Dalton Transactions, 2012; COD 7018681). The relaxed volume is 5.5% smaller. In the measured cell, the relaxed fractional coordinates put every atom but H within 0.22 Å of its measured place, and every H within 0.31 Å. A measured place of H is often rough, above all where it was found with X-rays, which hardly see H and put it too near the atom that it is bonded to.", "Measured: volume 9.06 Å³/atom (120 K, diffraction)."], "notes_on_the_results": {"notes": ["DFT reaches this structure both by itself and after a learned potential has taken the relaxation's first steps. No distortion of lower symmetry was looked for, except any that an order of spins or orbitals brings, so the crystal may be unstable against one.", "Its volume ends 5% smaller than in the measured structure from which it began. The calculation leaves out thermal and zero-point expansion.", "Through their 3 O, B1, B2, B4 and B5 each share corners with 2 B (B–O–B 119 to 125°). Through its 4 O, B3 shares corners with 4 B (B–O–B 122 to 125°). That count leaves out C and N.", "The strongest bonds, judged by their lengths, form separate H₄B₅O₁₀ and C₃H₈N groups, and the shortest contact between those is H–O at 1.62 Å. That joins two of one kind of part, and not parts of different kinds. Between atoms other than H it is O–O at 2.60 Å.", "The relaxed crystal is itself among the listed phases, and the Materials Project or the COD lists a sample in its space group.", "No moments survive from a start with parallel spins.", "The band gap is indirect, from the zone-boundary point k = (0, 0.5, 0) to Γ. The least direct gap lies at Γ. Here k is in the reciprocal axes of the conventional cell."]}, "run_times": {"relaxation_and_ground_state": ["The learned potential PET-MAD, first guess at the structure, which DFT may not use (62 atoms): 77 s on 4 vCPUs (AMD EPYC).", "r²SCAN+rVV10 single point, 2 runs (62 atoms, 18 k-points, spin-polarised): 16 to 20 s each on 16 vCPUs (Intel Xeon).", "r²SCAN+rVV10 relaxation, 4 runs (62 atoms): from 18 s (12 k-points, 10 steps) to 48 s (18 k-points, 13 steps) on 16 vCPUs (Intel Xeon), summing to 1.9 min.", "r²SCAN+rVV10 single point with band energies, 2 runs (62 atoms, 18 k-points): 26 s (bands at 34 k-points) and 44 s (bands at 112 k-points) on 16 vCPUs (Intel Xeon).", "Together these used 65 vCPU-minutes."]}}